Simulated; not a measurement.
{"formula": "GdI2", "space_group": "R3m", "property": "magnetic ground state among collinear orders", "method": {"name": "r²SCAN+rVV10", "program": "dft", "known_error": "On compounds whose moments are Gd's in our tests, it told rightly whether a magnet has a net moment or is an antiferromagnet in 74 of 88, and gave a net moment to 14 of the 68 antiferromagnets. Its competing phases and elements may have used any of our builds. Put on one zero, their energies agreed within 0.13 meV per atom in nine of ten, but about one magnetic run in fifty ended in another state."}, "notes": ["The moments are spins alone, and a site's is that within a sphere whose radius is about 0.4 of its atom's shortest bond.", "The values with spin–orbit coupling rest on a further run, with no atom moved and the spins started along c. All the others leave it out.", "With spin–orbit coupling a gap in r²SCAN+rVV10 is usually too narrow, so it needn't be nearer the real one than the gap without."], "caution": "Some of these results are doubtful; see the notes after them.", "values": {"magnetic_order": "ferromagnetic", "kind_of_order_is_decided_in_this_method": false, "net_moment_μB_per_formula_unit": 8.0, "magnetisation_T": 0.85, "site_moments_μB": {"Gd": 7.41}, "with_spin_orbit": {"sizes_of_spin_moments_μB": {"Gd": 7.39}, "net_spin_moment_μB_per_formula_unit": 7.98}, "without_it_on_the_same_k_points": {"sizes_of_spin_moments_μB": {"Gd": 7.41}, "net_spin_moment_μB_per_formula_unit": 8.0}, "list_of_orders": [{"order": "parallel spins", "energy_meV_per_magnetic_atom": 0}, {"order": "spins opposed in none of the Gd–Gd pairs at 4.08 Å, none at 7.07 Å and all at 7.93 Å", "energy_meV_per_magnetic_atom": 0.4}, {"order": "spins opposed in 1/3 of the Gd–Gd pairs at 4.08 Å, 2/3 at 7.07 Å and 5/6 at 7.93 Å", "energy_meV_per_magnetic_atom": 55}, {"order": "spins opposed in 2/3 of the Gd–Gd pairs at 4.08 Å, 2/3 at 7.07 Å and 1/3 at 7.93 Å", "energy_meV_per_magnetic_atom": 127}]}, "measured": ["Measured on GdI2 (P63/mmc): saturation moment per atom 2.44 μB (bulk).", "Measured on GdI2 (P63/mmc): saturation moment per atom 2.443 μB (powder, magnetisation)."], "structure": {"cell": {"a": 4.084, "c": 22.709}, "sites": [["Gd", "3a", 0, 0, 0], ["I", "3a", 0, 0, 0.2431], ["I", "3a", 0, 0, 0.4237]], "relaxed_in": "r²SCAN+rVV10", "starting_structure": "a calculated one from the Alexandria database"}, "ground_state": {"method": "r²SCAN+rVV10", "program": "dft", "energy_above_hull_meV_per_atom": 0}, "notes_on_the_results": {"notes": ["By their coarse meshes of k-points, the list's energies can be several meV off.", "The magnetic order is undecided, since the lowest states are too close to rank with confidence. One of them has opposed spins and no net moment, and the values are for another.", "This is the lowest state found from ten collinear starts. The list's distances and energies, per Gd, are from rougher runs with fewer k-points, on the structure relaxed from parallel spins. With the two compared states relaxed and with the full k-points, the best other state lies 0.7 meV per Gd higher. The gap depends on the order: in r²SCAN+rVV10 and on the same k-points, another state, with opposed spins and no net moment, has a gap that is 0.31 eV wider. The list leaves out further states, from +127 up.", "At its size, the gap in r²SCAN+rVV10 is typically 20 to 40% too narrow, by our tests, and can be under half the real one."]}}